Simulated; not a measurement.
{"property": "migration barrier, by several methods", "host": "Ga2O3", "host_structure": "β-phase", "defect": "interstitial Cl", "charge": -1, "unpaired_electrons": 0, "definition": "The highest point of the lowest path that was found on which the guest can travel without end in at least one direction, counted from the defect's lowest form (a form is a relaxed local minimum), at a fixed charge and spin. As for diffusion in equilibrium, the path needn't pass through that form, though a guest that starts there has to get out of it first. The guest may take a host atom's site while that atom stays beside it (within 3.3 Å for the lowest form, unless the path has a lower one, and about 4.5 Å on the way, or 0.3 Å more in the larger cell). It leaves out the energy to form the defect, and any trapping at others. That path is r²SCAN's, for travel along [0 1 0]. A rough first look in r²SCAN tried the charges +1 and −1. This one was taken as the lowest of those over part of the gap. It needn't be the stable one at a given Fermi level.", "in_every_method": "The structures are r²SCAN's, in fixed supercells on the host's r²SCAN lattice, and the other methods' values are at those. A method shares the doubts of those that it builds on. There is no zero-point, thermal or spin–orbit term, and the two functionals have no added dispersion term. The values are for supercells with no spin polarisation, and a state with opposite moments on two parts of the defect can be lower. A charged cell has a uniform background, and no correction, which would nearly cancel in a barrier.", "check_against_measurements": "The only measured barriers of interstitials in oxides were of H, Li and He in TiO₂, SnO₂ and In₂O₃. The methods agreed far better with each other than with those. The search can miss a lower form or path, which no later method would mend, and a measured barrier can include trapping or be along a harder direction.", "methods": [{"method": "r²SCAN", "program": "dft", "how": "Plane-wave PAW DFT, on the host's r²SCAN lattice, with the supercell fixed and all atoms free. Forms were relaxed from many starts and joined by climbing-image elastic bands, in r²SCAN at 420 eV, in 90 sites with one mean-value k-point. The search then went on from its low forms and hops in 240 sites with one mean-value k-point. In all it took 138 relaxations and 98 bands in r²SCAN. r²SCAN's barrier is from single points on the deciding structures, at 520 eV with 2×2×2 k-points. Those runs were made earlier, and aren't among the times below.", "known_error": "It missed 5 measured barriers in oxides by 0.42 eV on average (at worst 1.16 too low).", "barrier_eV": 0.21}, {"method": "HSE06", "program": "dft", "how": "r²SCAN's value, plus the change from r²SCAN to HSE06 in self-consistent single points, in 90 sites at 520 eV with one mean-value k-point.", "known_error": "It missed 5 measured barriers in oxides by 0.44 eV on average (at worst 1.17 too low).", "barrier_eV": 0.23}, {"method": "RPA+ on r²SCAN's orbitals", "program": "dft", "how": "r²SCAN's value, plus the change from r²SCAN to exact exchange with random-phase correlation and a local short-range correction, evaluated once on r²SCAN's orbitals. That is for the whole cell of 90 sites at 500 eV, without the cores' correlation, at the one k-point (½, ½, 0).", "known_error": "It missed 5 measured barriers in oxides by 0.47 eV on average (at worst 1.16 too low). Another k-point moved its change by up to 0.24 eV in a test with a small gap, and by 0.03 or less in four others.", "barrier_eV": 0.24, "each_run_with_its_scf": ["20.0 minutes on 32 vCPUs, with 22 GiB", "21.8 minutes on 32 vCPUs, with 22 GiB"]}, {"method": "RPA+ on HSE06's orbitals", "program": "dft", "how": "HSE06's value, plus the change from HSE06 to exact exchange with random-phase correlation and a local short-range correction, evaluated once on HSE06's orbitals. That is for the whole cell of 90 sites at 500 eV, without the cores' correlation, at the one k-point (½, ½, 0).", "known_error": "It missed 5 measured barriers in oxides by 0.47 eV on average (at worst 1.16 too low). Other k-points moved its change by up to 0.05 eV in five hops in Si and Ge.", "barrier_eV": 0.24, "each_run_with_its_scf": ["25.2 minutes on 32 vCPUs, with 32 GiB", "32.8 minutes on 32 vCPUs, with 32 GiB"]}, {"method": "CCSD(T) embedded in RPA+", "program": "dft", "how": "The value in RPA+ on HSE06's orbitals, plus the change when coupled cluster with singles, doubles and perturbative triples replaces it for a region around the defect, in the same cell and at the same k-point. It keeps about 8 to 11 virtual natural orbitals for each occupied one, with an MP2 correction for more. The rest of the crystal stays in RPA+.", "known_error": "It missed 5 measured barriers in oxides by 0.46 eV on average (at worst 1.13 too low). A larger region or more virtual orbitals moved it by up to 0.03 eV in five simple closed-shell hops.", "why_null": "It wasn't run, since a region of whole shells, with all the nearest neighbours of the atoms that change, would have over about 48 occupied orbitals, the limit that was set for these machines' memory.", "barrier_eV": null}], "structures": {"about": "r²SCAN's places in the smaller cell, in Å, of the atoms near the change, at the minimum and then at the saddle, where like atoms are paired by nearness. The saddle needn't lie beside the minimum, so the arrows needn't show a single hop, and an atom's periodic image may be nearer to the guest than the place that is shown.", "unit_cell_ang": [[12.255, 0.0, 0.0], [0.0, 3.039, 0.0], [-1.386, 0.0, 5.64]], "supercell_ang": [[0.0, -9.117, 0.0], [7.513, -4.558, -5.64], [10.869, 0.0, 5.64]], "atoms": ["Cl 0.00 0.00 0.00 → -0.06 -0.72 0.45", "O -1.61 -1.59 1.13 → -2.24 -1.60 1.13", "Ga -1.71 -3.05 2.28 → -1.79 -3.08 2.28", "Ga -1.78 -1.49 -0.72 → -1.89 -1.53 -0.75", "Ga -1.64 0.04 2.22 → -1.73 0.07 2.24", "Ga -4.50 -1.49 1.60 → -4.28 -1.53 1.57", "Ga 1.77 0.05 1.62 → 1.77 0.09 1.64", "O 2.34 0.07 -0.19 → 2.12 0.17 -0.24", "O -3.62 -3.07 1.83 → -3.72 -3.22 2.03", "O -3.57 0.04 1.96 → -3.64 0.13 2.07", "Ga -1.76 1.57 -0.72 → -1.71 1.55 -0.70", "O -1.70 -1.42 3.63 → -1.69 -1.39 3.60", "O -1.56 1.66 1.12 → -1.36 1.61 1.10", "Ga 1.69 -1.50 -1.35 → 1.61 -1.51 -1.35", "O -0.47 -1.55 -2.10 → -0.52 -1.55 -2.08", "O -0.45 1.63 -2.08 → -0.34 1.53 -1.95", "O 0.35 0.05 2.88 → 0.40 0.12 2.97", "Ga 1.70 1.60 -1.36 → 1.68 1.64 -1.39", "O -2.75 -3.03 -1.04 → -2.76 -3.10 -1.09", "O 1.20 -2.95 -0.17 → 1.25 -3.04 -0.21", "O -2.77 0.04 -1.04 → -2.75 0.07 -1.04", "O 0.27 -3.00 2.90 → 0.22 -2.96 2.84", "O -1.26 -4.52 1.07 → -1.30 -4.51 1.06", "O -5.00 -1.48 -0.17 → -4.94 -1.50 -0.16", "Ga 1.61 -3.00 1.62 → 1.60 -2.98 1.59", "O 1.61 0.04 -2.68 → 1.58 -0.05 -2.71", "O 2.64 -1.53 1.97 → 2.64 -1.50 1.93", "O 1.20 3.04 -0.17 → 1.18 3.08 -0.17"]}, "run_times": ["r²SCAN single point, in the DFT code, 2 runs (91 atoms): 8 to 11 s each on 16 vCPUs (AMD EPYC).", "HSE06 single point, in the DFT code, 2 runs (91 atoms): 40 to 46 s each on 16 vCPUs (AMD EPYC).", "RPA+ single point on r²SCAN's orbitals, in the DFT code, 2 runs (91 atoms): 1,200 to 1,312 s each on 32 vCPUs (AMD EPYC).", "RPA+ single point on HSE06's orbitals, in the DFT code, 2 runs (91 atoms): 1,516 to 1,969 s each on 32 vCPUs (AMD EPYC)."]}